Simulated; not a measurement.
{"step": "CH3CH* → CH3* + CH*", "face": "ZrSi₂(021)", "about": "Part of a network of reactions for the thermal atomic layer deposition of ZrSi2 on itself. The slab was cut from the crystal at rev-vdW-DF2's lattice (a = 3.698, b = 14.789, c = 3.674 Å), and is 8.9 Å thick, with its lowest 56% of atoms held and Si outermost. In rev-vdW-DF2 it had the lowest surface energy, by only 2.8%, of 36 endings of 9 low-index faces that aren't polar, each in its smallest cell, at chemical potentials midway between those of the film's equilibria with its two neighbouring solids. In rev-vdW-DF2's tests of this slab with Cl, CO and an adatom, a finer k-mesh than the energies' moved an energy of adsorption by up to 0.02 eV (1.3%), a wider cell (where the site was the same) by 0.03 eV (2.3%), and more held layers by 0.10 eV (7.1%), where the percentages are of those energies' mean size. By rev-vdW-DF2's static energies this ending would take up more Si even at the film's Si-poor limit, so a lone fragment here binds to a face that would probably be partly covered.", "method": "Plane-wave PAW DFT in our DFT code. rev-vdW-DF2 made the structures and vibrations, from starts that learned potentials proposed, and r²SCAN+rVV10, optB88-vdW and RPBE are single points on those structures. optB88-vdW is close kin to rev-vdW-DF2, so their agreement shows little, and RPBE has no dispersion, so it binds large fragments too weakly. A star marks what is adsorbed. Each fragment is alone in its cell on a clean face, where a film that grows is crowded and rough. Energies are electronic, with no zero-point energy unless they say so. The slab is Zr18Si36, with its lowest 30 atoms held, in a cell of 0.92 nm² by 25 Å, with a dipole correction. Its k-mesh is 2×2 shifted for structures and 3×3 for energies, which are extrapolated from a Gaussian smearing of 0.2 eV. Each energy had a search for lower electronic states. rev-vdW-DF2's also tested for a magnet, and the other methods have spin only where it found one. Wavenumbers are with the slab held still, so by the reduced mass the stretch of a bond to one of its atoms is too low, by up to about half where that atom is much the lighter. Reactants and products are each at their lowest found, and apart, from runs that aren't among those timed here. Atoms count as bonded within 1.22 times the sum of their covalent radii plus 0.1 Å, and hollows of different stacking aren't told apart.", "search": "The learned potential PET-MAD began 18 scans and 40 guesses with the bonds half made, and refined the lowest, which it also tried at 24 other places. Another learned potential climbed from 32 copies of the lowest tops. DFT tried 3 of the lowest paths, and a lower one may exist. Moves between sites and conformers are taken to be faster than the step. One calculator jumped between all these structures, which is the likely cause of any warning on its trajectory's energy.", "known_errors": ["Against 15 barriers of small molecules on Ru, Rh, Ir and NiAl, derived from measurements (three are those of functionals that match molecular beams, one of them RPBE), the mean absolute error was 0.41 eV (46% of the mean size) in rev-vdW-DF2, 0.50 (55%) in r²SCAN+rVV10, 0.35 (39%) in optB88-vdW and 0.16 (18%) in RPBE. On average rev-vdW-DF2 put the 7 from the gas 0.56 eV (77%) too low, the 5 splittings on the surface 0.29 eV (31%) too low and the 3 recombinations 0.28 eV (22%) too high. In rev-vdW-DF2, 29 differences between them of over 0.2 eV (0.87 on average) were 58% off, and 86% had the right sign. So rev-vdW-DF2 missed our pass mark (0.2 eV and 25%, with differences under 50% off and 85% right in sign). RPBE met it. Trends between faces are barely tested. No measured case had a halogen, a precursor or a large ligand, or was on Mo or a silicide.", "A random 162 steps were searched again on PET-MAD alone, about three times as hard and from another seed. In rev-vdW-DF2 its top was over 0.1 eV lower (about 14% of a typical barrier) in 24, and that much higher in 11. Only 10 of the lower ones were converged saddles that lead to the products, and those were at most 0.5 eV lower.", "As a test of the program alone, VASP made r²SCAN+rVV10 single points on the same structures for 1099 steps of smaller fragments without spin. Its barriers differed from our DFT code's by a mean 0.004 eV (0.6% of their mean size), and by at most 0.03."], "outcome": "The top is a saddle that was converged on DFT's forces, with a negative curvature along its mode. DFT relaxations from its two sides gave the structures before and after it. Those could stop at 0.05 eV/Å, so either may be a shelf and no true minimum.", "top_above_the_reactants_eV": {"rev-vdW-DF2": 1.88, "r²SCAN+rVV10": 2.1, "optB88-vdW": 1.88, "RPBE": 2.06, "range": "0.22 eV, 11% of their mean size (0.22 eV without RPBE)"}, "reaction_energy_eV": {"rev-vdW-DF2": -0.85, "r²SCAN+rVV10": -1.01, "optB88-vdW": -0.79, "RPBE": -0.73, "range": "0.28 eV, 33% of their mean size (0.22 eV without RPBE)", "signs": "agree"}, "rates": {"about": "By transition-state theory, at kT/h over the highest in free energy of the top and the two sides, with no tunnelling, diffusion or count of equivalent paths. Where two fragments meet, a constant is per site, and is to be multiplied by both coverages. The adsorbate's atoms vibrate harmonically on a rigid slab, with imaginary modes and those under 50 cm⁻¹ raised to that, which understates the entropy of what is loosely bound.", "°C": [200, 300, 400], "forward": {"rev-vdW-DF2_zero_point_change_to_the_top_eV": -0.1, "rev-vdW-DF2_prefactor_over_the_top_at_300_°C_per_s": "3.9e+12", "log10_rate_constant_per_s": {"rev-vdW-DF2": [-6.5, -3.1, -0.7], "r²SCAN+rVV10": [-8.7, -5.0, -2.3], "optB88-vdW": [-6.5, -3.1, -0.7], "RPBE": [-8.4, -4.7, -2.0], "range": [2.2, 1.9, 1.6], "range_without_RPBE": [2.2, 1.9, 1.6]}}, "backward": {"rev-vdW-DF2_zero_point_change_to_the_top_eV": -0.02, "rev-vdW-DF2_prefactor_over_the_top_at_300_°C_per_s": "6.2e+12", "log10_rate_constant_per_s": {"rev-vdW-DF2": [-16.1, -11.0, -7.5], "r²SCAN+rVV10": [-20.1, -14.3, -10.3], "optB88-vdW": [-15.5, -10.5, -7.0], "RPBE": [-16.7, -11.5, -7.9], "range": [4.6, 3.8, 3.3], "range_without_RPBE": [4.6, 3.8, 3.3]}}}, "in_rev-vdW-DF2": {"apart": {"CH3CH*": "C to 1 Si and 1 Zr", "CH3*": "C to 1 Si and 1 Zr; H to 1 Zr", "CH*": "C to 2 Si and 2 Zr"}, "along_the_path": {"before": {"eV_against_the_top_on_the_structures_mesh": -1.76, "parting_C1–C3_Å": 1.52, "bonded": "C to 1 Si and 2 Zr; H to 1 Zr (×2); C to 1 Zr"}, "top": {"eV_against_the_top_on_the_structures_mesh": 0.0, "parting_C1–C3_Å": 2.32, "bonded": "C to 1 Si and 2 Zr; C to 1 Zr"}, "after": {"eV_against_the_top_on_the_structures_mesh": -1.92, "parting_C1–C3_Å": 3.08, "bonded": "C to 1 Si and 2 Zr; C to 1 Si and 1 Zr; H to 1 Zr"}}, "at_the_top": {"bonds_to_the_slab_Å": {"C1–Si(s)": [1.82], "C1–Zr(s)": [2.34, 2.36], "C3–Zr(s)": [2.58]}, "own_bonds_Å": {"C1–H2": 1.1, "C3–H4": 1.1, "C3–H5": 1.09, "C3–H6": 1.09}, "bader_charge_e": -1.5, "bader_charges_e": {"C1": -1.36, "H2": 0.06, "C3": -0.26, "H4": 0.01, "H5": 0.02, "H6": 0.02}, "work_function_eV": {"clean": 4.95, "with_it": 4.67}, "d_band_centre_of_the_bonded_atoms_when_clean_eV": 1.31, "largest_move_of_a_slab_atom_Å": 0.28, "wavenumbers_cm-1": "418i 128 238 255 340 348 522 621 666 698 875 1060 1379 1401 2932 3032 3043 3089", "structure_Å": "C1 0.00 0.00 0.57; H2 0.03 -0.52 1.53; C3 1.81 1.02 1.59; H4 2.67 1.69 1.44; H5 2.14 0.06 1.99; H6 1.06 1.50 2.22; Zr(s) -0.70 -1.61 -1.01; Zr(s) 1.27 1.29 -0.92; Si(s) -1.44 1.03 0.11"}}, "run_times": ["a search for a fragment's poses with the learned potential PET-MAD (60 atoms): 182 s on 16 vCPUs (Intel Xeon).", "a search for a step's saddles with the learned potential PET-MAD (60 atoms): 743 s on 16 vCPUs (AMD EPYC).", "rev-vdW-DF2 search for a saddle and its ends in our DFT code, with the learned potential PET-MAD choosing the steps (60 atoms): 471 s on 16 vCPUs (Intel Xeon).", "rev-vdW-DF2 relaxation of a slab in our DFT code (54 atoms): 18 s on 16 vCPUs (AMD EPYC).", "rev-vdW-DF2 single point on a slab in our DFT code, with a search for lower electronic states, 3 runs (54 to 60 atoms): 11 to 108 s each on 16 vCPUs (AMD EPYC).", "r²SCAN+rVV10 single point on a slab in our DFT code, with a search for lower electronic states, 2 runs (54 to 60 atoms): 105 to 215 s each on 16 vCPUs (Intel Xeon).", "optB88-vdW single point on a slab in our DFT code, with a search for lower electronic states, 2 runs (54 to 60 atoms): 50 to 82 s each on 16 vCPUs (Intel Xeon).", "RPBE single point on a slab in our DFT code, with a search for lower electronic states, 2 runs (54 to 60 atoms): 14 to 16 s each on 16 vCPUs (AMD EPYC).", "searches for saddles and their ends with a learned potential, and not DFT (60 atoms): 28 s on one shared H100.", "rev-vdW-DF2 force constants of an adsorbate by finite differences in our DFT code (60 atoms): 356 s on 16 vCPUs (AMD EPYC)."]}